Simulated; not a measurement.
{"formula": "Ca2YBiO6", "space_group": "R-3", "property": "elastic stiffness", "method": {"name": "r²SCAN, from the stresses under strains of about 1% with the atoms relaxed, at 0 K", "program": "dft", "known_error": "In our tests of r²SCAN on semiconductors and insulators without moments, the bulk modulus was typically 6% from the measured one (167 crystals), and the shear modulus 4%, mostly too high (57)."}, "notes": ["The constants are the independent ones, in Voigt's notation, with x along a and y in the plane of a and b.", "The first three moduli are a polycrystal's, as Hill's means of Reuss's and Voigt's bounds, and they give the sound speeds and the Debye temperature. The hydrostatic bulk modulus is a single crystal's, in the limit of zero pressure. The minimum conductivity is Cahill's estimate of what vibrations alone would carry in the same solid fully disordered, at high temperature, and isn't the crystal's.", "An elastically stable crystal can still have unstable vibrations.", "The values leave out spin–orbit coupling.", "The remaining notes are on the crystal's structure and ground state.", "The gap in r²SCAN is typically 20 to 30% too narrow, by our tests."], "caution": "The crystal's structure or ground state is in some doubt; see the notes after the results.", "structure": {"cell": {"a": 5.853, "c": 14.456}, "sites": [["Ca", "6c", 0, 0, 0.2774], ["Y", "3a", 0, 0, 0], ["Bi", "3b", 0, 0, 0.5], ["O", "18f", 0.0277, 0.4045, 0.2545]], "relaxed_in": "r²SCAN", "starting_structure": "a calculated one from the Alexandria database"}, "values": {"bulk_modulus_GPa": 124, "shear_modulus_GPa": 67.8, "young_modulus_GPa": 172, "poisson_ratio": 0.27, "elastically_stable": true, "elastic_constants_GPa": {"C11": 243, "C12": 101, "C13": 70.9, "C33": 169, "C44": 67.6, "C14": -7.1, "C15": -5.2}, "density_g_per_cm3": 5.51, "hydrostatic_bulk_modulus_GPa": 121, "bulk_modulus_bounds_GPa": [121, 127], "shear_modulus_bounds_GPa": [67.0, 68.6], "universal_anisotropy_index": 0.17, "bulk_over_shear_modulus": 1.83, "young_moduli_along_x_y_z_GPa": [187, 187, 140], "linear_compressibilities_along_x_y_z_per_TPa": [2.04, 2.04, 4.21], "longitudinal_sound_speed_km_per_s": 6.24, "transverse_sound_speed_km_per_s": 3.51, "mean_sound_speed_km_per_s": 3.9, "debye_temperature_K": 479, "minimum_lattice_thermal_conductivity_W_per_m_K": 1.3}, "ground_state": {"method": "r²SCAN", "program": "dft", "energy_above_hull_meV_per_atom": 18, "magnetic_order": "none"}, "notes_on_the_results": {"notes": ["The remaining notes are on the crystal's structure and ground state.", "Another structure of this formula, one from Alexandria in space group R3, lies 18 meV per atom below the crystal."]}, "run_times": {"this_property": ["r²SCAN relaxation in a fixed cell for the elastic constants, 4 runs (10 atoms, 5×5×5 k-mesh): from 9 s (3 steps) to 12 s (4 steps) on 16 vCPUs (AMD EPYC), summing to 43 s.", "r²SCAN relaxation in a fixed cell for the elastic constants (10 atoms, 5×5×5 k-mesh, 1 step): 9 s on 4 vCPUs (AMD EPYC).", "Together these used 12 vCPU-minutes."]}}